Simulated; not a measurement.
{"defect": "a vacancy of O", "passivant": "H and F", "place": "1.3 Å into the amorphous InGaZnO₄ from interface 1, amorphous InGaZnO₄ under amorphous SiO₂", "stack": "amorphous SiO₂ on amorphous InGaZnO₄", "series": ["the passivants of one O vacancy (at O123, a vacancy of O) in a stack of amorphous SiO₂ on amorphous InGaZnO₄, by the passivant", "H and F at the O vacancy of amorphous InGaZnO₄ in a stack of amorphous SiO₂ on amorphous InGaZnO₄, by its depth at interface 1, amorphous InGaZnO₄ under amorphous SiO₂"], "model": "The clean cell has 245 atoms and is 11.0 × 11.0 Å in the plane. It repeats 14 Å of amorphous InGaZnO₄ and 12 Å of amorphous SiO₂, with no vacuum. The periodic stack has 14 Å of amorphous InGaZnO₄ and 12 Å of amorphous SiO₂, with two abrupt interfaces and no hydrogen. Both glasses were melted and quenched together, with walls to keep their cations from mixing, on the learned potential NEP89, and then annealed on the learned potential PET-MAD, while a restraint kept the layers from polarising along the normal. This one was chosen from 8 that r²SCAN relaxed, by their energies, gaps, built-in fields and odd coordinations. r²SCAN aged it by keeping whichever of 644 local disturbances lowered it, and relaxed its atoms and its period at a fixed area. The disorder of so small a cell leaves a built-in field of about 0.6 V/nm in the amorphous SiO₂, in r²SCAN. It is one model of many possible local structures.", "method": "Plane-wave PAW DFT in our DFT code, with waves that fade out about a cutoff of 510 eV and end at 561, the one k-point (¼, ¼, ¼) and 0.01 eV of Gaussian smearing. The meta-GGA r²SCAN and the screened hybrid HSE06 each relaxed all the atoms, at a fixed lattice. The learned potential PET-MAD, which knows no charge, relaxed 48 starts of the bare defect and 58 with the passivant, and proposed their forms. Rough neutral single points, and then the relaxed states' orbitals, suggested which charges could be stable with the Fermi level between about -0.3 and 2.9 eV on HSE06's scale below. No charge past ±4 was tried, nor past ±2 in a cell that differs from the clean one only by an O atom or an added H. r²SCAN relaxed the likeliest forms, and any that were built by rule, with the charge +2, +1 or 0 when bare and +2 or 0 with the passivant. In each charge that the bare defect or the passivated one held, it also relaxed any new form among the lowest two that another learned potential found from those forms and 32 or more distortions. For the bare and the passivated defect that search had two rounds, whose starts and forms are counted together, repeats included. The second had more and other distortions, and handed up to twice as many forms to r²SCAN. In the end, in the model of the images, one Gaussian and its dipole were replaced, unless that gave a lower energy, by three Gaussian charges of either sign, at the defect's centre and 4 Å above and below it, which add up to its own and are fitted to the far atoms' potential. The forms were then ranked again. HSE06 relaxed the lowest of them, and further starts. Each charge's lowest state was then solved again with a free spin and a search for lower electronic states. A charge counts only if it stays at the defect, and its periodic images are removed by this study's own solution of Komsa and Pasquarello's model for layered dielectrics. The single points are only of the charges that HSE06 holds. So small a cell can't show a shallow level. A layer's band edges are calculated apart, in the same functional on a k-mesh, and lined up by the potential at its inner atoms. They are the bulk material's, and lack a thin layer's confinement, though a monolayer's are those of the lone sheet. A crystal's have r²SCAN's shift from spin–orbit coupling, which nothing else has, and a glass's lie in the tails of its bands. No energy has vibrations or temperature.", "known_errors": "Against 10 measured activation energies of H₂'s reaction with dangling bonds and of the H's loss, with zero-point terms, HSE06 was 0.35 eV off on average (16% of their size). That missed our marks, but beat predicting no change between like cases. The others' mean misses were: HISS 0.36 eV (17%), r²SCAN 0.39 eV (18%). At the Si and Ge of a channel, its barriers counted from H₂ in the gas were on average 0.33 eV too low (21%), and its energies to free an H atom 0.48 eV too high (18%). Some of the measured barriers count from H₂ dissolved in the oxide, which could move that first error by 0.1 eV (6%) either way. Those are all in Si, SiGe, SiC or SiO₂, and no other material's, passivant's or step's energy was checked. r²SCAN's anharmonic X–H stretches were on average 2.6% from 12 measured ones, some of them on free surfaces. That failed our check, as it did no better between like cases than predicting no change. Against 10 measured levels of dangling bonds at Si and SiC under SiO₂, HSE06 was 0.58 eV off on average (28% of the gap). That failed our check, as it did no better between like cases than predicting no change. On Si its +1/0 levels were on average 0.31 eV too low (28%), and its 0/−1 levels 0.13 eV too high (12%). On SiC those of a C adatom over a second-layer C, which may not be the measured centre, were 2.01 eV too high (62%). Against 46 measured levels of main-group defects in bulk crystals, placed in the middle of such stacks' channels, HSE06 gave a value for 43, and was 0.13 eV off on average (7% of the gap). That missed our marks, but beat predicting no change between like cases. Against 24 measured levels of transition metals placed likewise, HSE06 was 0.18 eV off on average (13% of the gap). That passed our check. Against 9 measured levels in insulators, which are less surely assigned, HSE06 gave a value for 7, and was 0.54 eV off on average (8% of the insulator's calculated gap), mostly too low. That missed our marks, but beat predicting no change between like cases. Against 36 measured valence offsets at insulators, HSE06 was 0.73 eV off on average (36% of their size), mostly too low. That missed our marks, but beat predicting no change between like cases. HSE06's isotropic hyperfine couplings were a median of 22% from 9 measured ones. That missed our marks, but beat predicting no change between like cases. This stack's HSE06 barrier for holes from amorphous InGaZnO₄ into amorphous SiO₂, as a mean over its interfaces, is 0.81 eV (51%) under one laboratory's measurement. A 4×4 k-mesh moved r²SCAN's formation energies of seven defects by up to 0.03 eV (about 1%) in a stack on Si that is 12 Å wide, and a Si vacancy's by 0.18 eV (about 5%) in one of 11 Å. The search for forms had one round unless the method says two, and it can miss a lower one, above all in a glass. After one round, a harder search put some charge over 0.1 eV lower in r²SCAN in 18 of 70 random defects, by 0.55 eV on average (19% of those formation energies) and up to 1.3. After two, a third round did so in 8 of 50 others, by 0.47 eV on average (23% of those formation energies) and up to 1.0. A state with fewer than two unpaired electrons had our DFT code's light search for lower electronic states, and its standard one lowered none of 180 such states. In 139 defects, VASP's r²SCAN levels on the same structures differed by 0.02 eV on average (0.8% of the first layer's HSE06 gap). In 73 cases drawn at random, a wider search from another seed found a passivated form over 0.1 eV lower in r²SCAN for 21, by up to 3.44 eV (74% of its binding energy). In 69 cases, VASP's r²SCAN binding energy on the same structures differed by 0.03 eV on average (0.5%).", "notes": ["Bare: In charge +1 the atoms ended in different forms in HSE06 and r²SCAN, so part of their difference is one of structure.", "Bare: No vacancy was annealed. An ionic glass can close up around an ionised one, so charge +2 may reach lower forms, which would raise its levels. In two bulk cells of amorphous IGZO, anneals gained 0.5 to 0.9 eV, though much of that may have been the glass's own ageing.", "Bare: A level within about 1 eV of an edge of amorphous InGaZnO₄ may be that of a carrier which the glass traps by itself, beside the defect.", "Bare: At a level outside the gap of amorphous InGaZnO₄, one of the two charges would in time give its carrier to those bands. It stays at the defect here, since this thin cell's gap is wider or its own atoms hold it.", "With the passivant: Other charges were tried only in r²SCAN, which gave none that HSE06 took up. This cell can't show a shallow level.", "Bare: In HSE06's charge 0 the atoms that have moved or rebonded reach nearly or right across the cell, so that form may need its own periodic images. "], "conventions": "Edges, levels and orbitals count from each functional's own valence edge of amorphous InGaZnO₄, where that layer comes nearest to the bare defect. A built-in field makes that edge vary with depth, which moves any energy that changes the charge. A binding energy is what it takes to remove the passivant, and a reaction energy is negative where passivation gives energy off. An energy at an edge or at mid-gap has the Fermi level there in amorphous InGaZnO₄, and each defect in its lowest held charge. Atoms keep their numbers in the clean stack, added ones follow those, and z runs across the layers. Each near atom is at its periodic image nearest the defect, so a bond may cross the cell's edge. An IAO charge is an atom's charge in our DFT code's intrinsic atomic orbitals.", "band_edges_eV": {"HSE06": {"amorphous InGaZnO₄": {"valence": 0.0, "conduction": 2.62}, "amorphous SiO₂": {"valence": -0.38, "conduction": 7.1}}, "HISS": {"amorphous InGaZnO₄": {"valence": 0.0, "conduction": 3.55}, "amorphous SiO₂": {"valence": -0.5, "conduction": 8.04}}, "TASK": {"amorphous InGaZnO₄": {"valence": 0.0, "conduction": 2.47}, "amorphous SiO₂": {"valence": -0.57, "conduction": 7.93}}, "r²SCAN": {"amorphous InGaZnO₄": {"valence": 0.0, "conduction": 1.51}, "amorphous SiO₂": {"valence": -0.39, "conduction": 5.98}}}, "binding_energy_eV": {"against a free H atom and a free F atom": {"with both in charge +2": {"HSE06": 7.83, "HISS": 8.01, "r²SCAN": 8.08}, "at the valence edge": {"HSE06": 7.83, "HISS": 8.01, "r²SCAN": 8.08}, "at mid-gap": {"HSE06": 7.83, "HISS": 8.01, "r²SCAN": 8.08}, "at the conduction edge": {"HSE06": 7.83, "HISS": 7.4, "r²SCAN": 8.08}}}, "reaction_energy_at_mid-gap_eV": {"exchanging atoms with H₂ molecules and F₂ molecules": {"HSE06": -4.78, "HISS": -5.1, "r²SCAN": -4.89}, "from HF": {"HSE06": -1.88, "HISS": -2.06, "r²SCAN": -2.07}}, "effect on the gap of amorphous InGaZnO₄": {"bare, it has the charge +2 across the gap, as a fixed charge or an ionised donor; with the passivant, it has the charge +2 across the gap, as a fixed charge or an ionised donor": ["HSE06", "r²SCAN"], "bare, it has a deep level in the gap; with the passivant, it has the charge +2 across the gap, as a fixed charge or an ionised donor": ["HISS"]}, "lowest_held_charges_as_the_Fermi_level_rises_through_that_gap": {"bare": {"HSE06": ["+2"], "HISS": ["+2", "0"], "TASK": ["+2", "0"], "r²SCAN": ["+2"]}, "passivated": {"HSE06": ["+2"], "HISS": ["+2"], "r²SCAN": ["+2"]}}, "charge_transition_levels_eV": {"bare": {"+2/+1, which are never the lowest together in HSE06": {"HSE06": 3.22, "HISS": 3.83, "TASK": 2.33, "r²SCAN": 2.3}, "+2/0": {"HSE06": 2.67, "HISS": 3.25, "TASK": 1.9, "r²SCAN": 1.72}, "+1/0, which are never the lowest together in HSE06": {"HSE06": 2.12, "HISS": 2.66, "TASK": 1.46, "r²SCAN": 1.15}}, "passivated": "No deep level was found."}, "agreement_of_the_functionals": {"spread_of_the_binding_energy_at_mid-gap": "0.25 eV, or 3% of HSE06's binding energy", "all_give_the_reaction_with_the_elements_one_sign": true, "all_give_one_effect_on_the_gap": false}, "bare_at_mid-gap_in_HSE06": [{"charge": "+2", "net_spin_moment_mu_B": 0, "atoms": [{"atom": "Ga14", "bonds_angstrom": {"O130": 1.814, "O61": 1.825, "O72": 1.887, "O214": 1.928}, "bond_angles_degrees": [99.4, 104.4, 106.2, 112.1, 113.0, 119.9], "iao_charge": 1.09, "iao_charge_in_the_clean_stack": 1.07}, {"atom": "In25", "bonds_angstrom": {"O188": 2.087, "O83": 2.094, "O202": 2.127, "O184": 2.179, "O203": 2.228}, "iao_charge": 1.28, "iao_charge_in_the_clean_stack": 1.19}, {"atom": "In30", "bonds_angstrom": {"O107": 1.996, "O127": 2.122, "O202": 2.192, "O223": 2.23, "O190": 2.344}, "iao_charge": 1.35, "iao_charge_in_the_clean_stack": 1.3}, {"atom": "In28", "bonds_angstrom": {"O131": 1.998, "O196": 2.129, "O207": 2.219, "O127": 2.23, "O212": 2.263}, "iao_charge": 1.3, "iao_charge_in_the_clean_stack": 1.3}, {"atom": "O136", "bonds_angstrom": {"Si157": 1.603, "In26": 2.083}, "bond_angles_degrees": [128.5], "iao_charge": -0.89, "iao_charge_in_the_clean_stack": -0.87}, {"atom": "O223", "bonds_angstrom": {"Si147": 1.668, "Zn41": 1.944, "In30": 2.23}, "bond_angles_degrees": [90.1, 106.7, 124.7], "iao_charge": -1.01, "iao_charge_in_the_clean_stack": -1.01}, {"atom": "O176", "bonds_angstrom": {"Si147": 1.61, "Ga11": 1.893}, "bond_angles_degrees": [131.6], "iao_charge": -0.88, "iao_charge_in_the_clean_stack": -0.86}, {"atom": "Zn48", "bonds_angstrom": {"O78": 1.862, "O231": 1.872, "O125": 1.874}, "bond_angles_degrees": [106.1, 117.1, 129.0], "iao_charge": 1.49, "iao_charge_in_the_clean_stack": 1.51}], "distances_across_the_defect_angstrom": {"In25–In30": 3.9, "Ga14–In25": 4.5, "Ga14–In30": 6.1}, "new_bonds_angstrom": {"Ga14–O214": 1.93, "In26–O234": 2.45, "In28–O127": 2.23, "In28–O212": 2.26, "In30–O190": 2.34, "In30–O223": 2.23}, "broken_bonds_angstrom": {"In28–O136": 2.77, "In28–O223": 3.27, "In30–O176": 2.85, "Zn48–O214": 3.19}, "largest_move_of_a_host_atom_angstrom": {"within 5 Å": 1.35, "beyond": 0.87}, "included_correction_for_periodic_images_eV": 0.39}], "passivated_in_HSE06": [{"charge": "+2", "net_spin_moment_mu_B": 0, "atoms": [{"atom": "H246", "bonds_angstrom": {"O61": 1.015}, "iao_charge": 0.38}, {"atom": "F247", "bonds_angstrom": {"Ga14": 1.835, "In25": 2.163}, "bond_angles_degrees": [122.9], "iao_charge": -0.49}, {"atom": "Ga14", "bonds_angstrom": {"O130": 1.778, "O72": 1.825, "F247": 1.835, "O61": 1.846}, "bond_angles_degrees": [102.4, 102.8, 107.4, 114.5, 114.6, 114.7], "iao_charge": 1.17, "iao_charge_in_the_clean_stack": 1.07}, {"atom": "In25", "bonds_angstrom": {"O83": 2.115, "O188": 2.131, "O202": 2.138, "F247": 2.163, "O184": 2.203, "O203": 2.297}, "iao_charge": 1.28, "iao_charge_in_the_clean_stack": 1.19}, {"atom": "In30", "bonds_angstrom": {"O107": 1.99, "O127": 2.136, "O202": 2.182, "O223": 2.252, "O190": 2.365}, "iao_charge": 1.36, "iao_charge_in_the_clean_stack": 1.3}, {"atom": "In28", "bonds_angstrom": {"O131": 1.998, "O196": 2.141, "O207": 2.191, "O127": 2.215, "O212": 2.252}, "iao_charge": 1.3, "iao_charge_in_the_clean_stack": 1.3}, {"atom": "O136", "bonds_angstrom": {"Si157": 1.605, "In26": 2.087, "In22": 2.459}, "bond_angles_degrees": [99.3, 128.1, 132.6], "iao_charge": -0.89, "iao_charge_in_the_clean_stack": -0.87}, {"atom": "O223", "bonds_angstrom": {"Si147": 1.67, "Zn41": 1.947, "In30": 2.252}, "bond_angles_degrees": [89.9, 107.9, 124.5], "iao_charge": -1.01, "iao_charge_in_the_clean_stack": -1.01}], "distances_across_the_defect_angstrom": {"Ga14–In25": 3.51, "In25–In30": 3.86, "Ga14–In30": 5.16}, "new_bonds_angstrom": {"Ga14–F247": 1.84, "In22–O136": 2.46, "In25–F247": 2.16, "In26–O234": 2.46, "In28–O127": 2.21, "In28–O212": 2.25, "In30–O190": 2.36, "In30–O223": 2.25, "Zn54–O108": 2.1, "O61–H246": 1.01}, "broken_bonds_angstrom": {"In28–O136": 2.85, "In28–O223": 3.23, "In30–O176": 2.82, "Zn54–O61": 3.07}, "largest_move_of_a_host_atom_angstrom": {"within 5 Å": 1.37, "beyond": 0.93}, "included_correction_for_periodic_images_eV": 0.41, "near_atoms_angstrom": {"Ga14": [0.85, 0.33, -0.59], "F247": [0.4, -0.91, 0.7], "O61": [-0.79, 1.01, -1.08], "O130": [1.83, 1.69, 0.01], "H246": [-0.64, 1.92, -1.5], "O72": [1.66, -0.69, -1.86], "O203": [-0.8, -2.27, -1.61], "Ga11": [-2.58, 1.24, -0.43], "In25": [0.26, -3.02, 0.29], "O107": [-1.02, -0.63, 3.27], "O243": [2.98, -0.21, 1.88], "O202": [-1.71, -3.11, 1.13], "O83": [2.32, -3.11, -0.19], "O128": [-0.46, 3.37, -2.07], "O65": [-2.59, 3.09, 0.17], "In30": [-2.5, -1.83, 2.7], "O205": [-2.96, 2.03, -2.27], "O184": [0.9, -3.59, 2.32], "In37": [0.93, 4.22, -0.77], "Zn54": [-2.15, 1.03, -3.84], "Si147": [-4.12, 0.39, 2.13], "O188": [0.13, -4.85, -0.81], "O223": [-4.45, -1.21, 1.75], "Ga16": [0.16, 3.16, -3.84], "Zn41": [-4.83, -1.3, -0.15], "In32": [-2.61, 4.03, -2.03], "O207": [3.56, -3.06, 2.42], "Si157": [-2.47, -4.48, 1.67], "O127": [-3.41, -3.75, 2.8], "In22": [-4.61, 3.57, 0.85], "O190": [-3.01, -1.9, 5.01], "O136": [-3.52, -5.23, 0.72], "In26": [-4.38, -4.53, -1.05], "O196": [4.95, -4.12, 0.33], "O212": [5.02, 4.63, 2.12], "In28": [5.45, -4.17, 2.41], "O131": [5.31, -3.92, 4.39]}}], "hydrogen's_vibrations_in_r²SCAN": {"charge": "+2", "stretches_with_only_that_bond's_atoms_moving_per_cm": [{"bond": "O61–H246", "length_angstrom": 1.024, "with_H": {"harmonic": 2580}, "with_D": {"harmonic": 1878}}]}, "higher_forms_with_the_passivant": {"charge +2": {"r²SCAN": [{"eV_higher": 0.05, "net_spin_moment_mu_B": 0, "new_bonds_angstrom": {"Ga14–F247": 1.86, "In22–O136": 2.46, "In25–F247": 2.17, "In26–O234": 2.45, "In28–O127": 2.22, "In28–O212": 2.27, "In30–O190": 2.39, "In30–O223": 2.28, "Zn54–O108": 2.13, "O128–H246": 1.05}, "broken_bonds_angstrom": {"In28–O136": 2.84, "In28–O223": 3.16, "In30–O176": 2.73, "Zn54–O61": 2.91}}, {"eV_higher": 0.09, "net_spin_moment_mu_B": 0, "new_bonds_angstrom": {"Ga14–F247": 1.87, "In25–F247": 2.21, "In28–O212": 2.37, "Zn54–O108": 2.13, "O128–H246": 1.04}, "broken_bonds_angstrom": {"In28–O223": 2.73, "Zn54–O61": 2.95}}, {"eV_higher": 0.26, "net_spin_moment_mu_B": 0, "new_bonds_angstrom": {"Ga14–F247": 1.89, "In22–O136": 2.49, "In25–F247": 2.17, "In26–O234": 2.43, "In28–O127": 2.22, "In30–O190": 2.47, "Zn54–O108": 2.1, "O205–H246": 0.99}, "broken_bonds_angstrom": {"Ga11–O205": 2.86, "In28–O136": 3.06, "Zn54–O61": 3.33}}, {"eV_higher": 0.51, "net_spin_moment_mu_B": 0, "new_bonds_angstrom": {"Ga14–O214": 1.92, "In25–F247": 2.14, "In30–F247": 2.18, "Zn54–O108": 2.1, "O61–H246": 1.01}, "broken_bonds_angstrom": {"Zn48–O214": 3.12, "Zn54–O61": 3.05}}, {"eV_higher": 0.7, "net_spin_moment_mu_B": 0, "new_bonds_angstrom": {"Ga14–F247": 1.9, "In25–F247": 2.14, "In26–O234": 2.44, "In28–O212": 2.26, "In30–O135": 2.42, "Zn49–O61": 2.19, "Zn54–O108": 2.14, "O202–H246": 0.97}, "broken_bonds_angstrom": {"In28–O223": 2.9, "In30–O202": 2.74, "Zn54–O61": 2.93}}]}}, "charges_tried_and_not_held_with_the_passivant": {"r²SCAN": {"0": "an electron lay in the stack's own empty states, wholly or in part"}}, "run_times": ["r²SCAN relaxation in our DFT code, 34 runs (244 to 246 atoms): 92 to 567 s each on 16 vCPUs (AMD EPYC, Intel Xeon).", "search of the defect's forms with the learned potential PET-MAD, 4 runs (244 to 246 atoms): 168 to 684 s each on 16 vCPUs (AMD EPYC, Intel Xeon).", "r²SCAN single point with a search for lower states in our DFT code, 5 runs (244 to 246 atoms): 110 to 188 s each on 16 vCPUs (AMD EPYC, Intel Xeon).", "r²SCAN rough single points on the proposed forms in our DFT code, 10 runs (244 to 246 atoms): 52 to 151 s each on 16 vCPUs (AMD EPYC, Intel Xeon).", "relaxations with a learned potential, and not DFT, 8 runs (244 to 246 atoms): 5 to 27 s each on one shared H100.", "HSE06 relaxation in our DFT code, 2 runs (244 to 245 atoms): 22 to 32 s each on one H200.", "HSE06 single point with a search for lower states in our DFT code, 5 runs (244 to 246 atoms): 32 to 55 s each on one H200.", "HSE06 relaxation in our DFT code, 4 runs (244 atoms): 20 to 35 s each on one H100.", "HSE06 relaxation in our DFT code, 2 runs (246 atoms): 410 to 422 s each on 16 vCPUs (AMD EPYC).", "HISS single point with a search for lower states in our DFT code, 5 runs (244 to 246 atoms): 54 to 81 s each on one H200.", "TASK single point with a search for lower states in our DFT code, 4 runs (244 to 245 atoms): 119 to 366 s each on 16 vCPUs (AMD EPYC).", "r²SCAN displacements of hydrogen in our DFT code (246 atoms): 398 s on 16 vCPUs (Intel Xeon)."]}